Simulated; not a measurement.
{"formula": "MgCd2O3", "space_group": "Cc", "property": "second-order optical susceptibility", "method": {"name": "r²SCAN perturbation theory to third order, for the electrons at low frequency with the ions held", "program": "The DFT code, with our own scripts for the figures over directions", "known_error": "In our tests on CdTe, ZnGeP₂, GaAs and ZnO, whose gaps in r²SCAN are under 1.5 eV, the largest entries were 1.2, 1.2, 1.35 and 3.2 times those measured with infrared light (ZnO's by Zu et al., arXiv:2304.14532), and a smaller entry was far rougher."}, "notes": ["The response has local fields but no excitons, and keeps r²SCAN's own gap, which is about 1.0 eV on its k-mesh, though a mesh can miss the band edges.", "d is half of χ⁽²⁾, in Voigt's notation with x along a, y along b and z normal to both. Symmetry, and Kleinman's at low frequency, gives the entries that aren't listed, and all change sign in the inverted crystal.", "A powder's d is Kurtz and Perry's root mean square over orientations, which ignores phase matching. The largest d is a size, without its sign.", "The remaining notes are on the crystal's structure and ground state.", "The gap of an oxide of Zn, Cd, In or tetravalent Sn in r²SCAN is often half the real one."], "caution": "The crystal's structure or ground state is in some doubt; see the notes after the results.", "values": {"powder_d_pm_per_V": 16.9, "largest_d_with_pump_and_harmonic_polarised_alike_pm_per_V": 29.1, "light_polarised_for_that_d": "at θ = 2° from z and φ = 0° from x", "d_pm_per_V": {"d33": -29.0, "d12": -15.5, "d11": 14.0, "d31": 9.9, "d32": 9.59, "d13": -1.44}, "refractive_indices_for_light_polarised": {"at θ = 29° from z and φ = 0° from x": 2.105, "along b": 2.111, "at θ = 61° from z and φ = 180° from x": 2.12}, "miller_ratio_pm_per_V": 0.407}, "structure": {"cell": {"a": 5.968, "b": 10.457, "c": 5.924, "beta": 108.53}, "sites": [["Mg", "4a", 0, 0.0795, 0], ["Cd", "4a", 0.0026, 0.2433, 0.4986], ["Cd", "4a", 0.4964, 0.0841, 0.4985], ["O", "4a", 0.1088, 0.0676, 0.3522], ["O", "4a", 0.1174, 0.2349, 0.8893], ["O", "4a", 0.1526, 0.4147, 0.3887]], "relaxed_in": "r²SCAN", "starting_structure": "a calculated one from the Alexandria database"}, "ground_state": {"method": "r²SCAN", "program": "dft", "energy_above_hull_meV_per_atom": 108, "magnetic_order": "none"}, "notes_on_the_results": {"notes": ["Miller's ratio is the powder's d over the cube of the mean linear susceptibility. The run bounds its own numerical error at 0.02 pm/V in an entry of d.", "The remaining notes are on the crystal's structure and ground state.", "Another structure of this formula, one from Alexandria in space group Cmc2_1, lies 23 meV per atom below the crystal."]}, "run_times": {"this_property": ["r²SCAN DFPT Raman tensors and χ⁽²⁾ with their ground state (12 atoms, 4×4×4 k-mesh, 8×8×8 k-mesh for the density and further k-points of its own for the field's response): 11 min on 16 vCPUs (AMD EPYC)."]}}